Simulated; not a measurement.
{"fragment": "Ni(CH2CHCH2)", "formula": "NiC3H5", "covered_by": "Al*, 12 in the cell, or 12.8 a nm²", "face": "NiAl(110)", "about": "Part of a network of reactions for the thermal atomic layer deposition of NiAl on itself. The slab was cut from the crystal at rev-vdW-DF2's lattice (a = 2.881 Å), and is 6.2 Å thick, with its lowest 50% of atoms held and Al and Ni outermost. In rev-vdW-DF2 it had the lowest surface energy of 8 endings of 5 low-index faces that aren't polar, each in its smallest cell, at chemical potentials midway between those of the film's equilibria with its two neighbouring solids. In rev-vdW-DF2's tests of this slab with Cl, CO and an adatom, a finer k-mesh than the energies' moved an energy of adsorption by up to 0.02 eV (1.2%), a wider cell (where the site was the same) by 0.01 eV (1.1%), and more held layers by 0.04 eV (2.9%), where the percentages are of those energies' mean size.", "method": "Plane-wave PAW DFT in our DFT code. rev-vdW-DF2 made the structures and vibrations, from starts that learned potentials proposed, and r²SCAN+rVV10, optB88-vdW and RPBE are single points on those structures. optB88-vdW is close kin to rev-vdW-DF2, so their agreement shows little. RPBE has no dispersion, so it binds large fragments too weakly, to the slab and to each other. A star marks what is adsorbed. Energies are electronic, with no zero-point energy unless they say so. PET-MAD ran with D3 dispersion. The slab is Al32Ni32, with its lowest 32 atoms held, in a cell of 0.94 nm² by 25 Å, with a dipole correction. Its k-mesh is 2×2 shifted for structures and 3×3 for energies, which are extrapolated from a Gaussian smearing of 0.2 eV. Each energy had a search for lower electronic states. rev-vdW-DF2's also tested for a magnet, and the other methods have spin only where it found one. In a bond or a structure the slab's atoms are marked (s) and the layer's (l), and z is from the slab's highest atom under the layer alone. Atoms count as bonded within 1.22 times the sum of their covalent radii plus 0.1 Å, and hollows of different stacking aren't told apart. Wavenumbers are with the slab held still, so by the reduced mass the stretch of a bond to one of its atoms is too low, by up to about half where that atom is much the lighter. The layer is held still too, so the stretch of a heavy atom's bond to one of its light atoms can be several times too low. The layer serves as the surface. Its atoms stay near their places in the lowest arrangement found in which all touch the slab, and none of the slab's moves by over about 1.8 Å. Each energy is taken against that layer alone. Whatever the equation names is added to the whole layer. Whether such a layer would form, or last at a process's temperature, isn't tested here.", "the_layer_alone_in_rev-vdW-DF2": {"copies_by_their_bonds": {"Al to 2 Al and 2 Ni": 8, "Al to 2 Al": 4}, "contacts_of_bonding_length_between_copies": {"Al–Al": 24}}, "known_errors": ["Against 9 binding energies of H, O and small molecules on Ru, Rh and Ir, derived from measurements, the mean absolute error was 0.33 eV (29% of the mean size) in rev-vdW-DF2, 0.49 (43%) in r²SCAN+rVV10, 0.33 (29%) in optB88-vdW and 0.29 (25%) in RPBE. In rev-vdW-DF2, all of them were too strong. RPBE's error is mostly that of NH₃ and two alkanes, which it binds too weakly or not at all. In rev-vdW-DF2, 7 differences between them of over 0.2 eV (0.61 on average) were 25% off, and 100% had the right sign. So rev-vdW-DF2 missed our pass mark (0.2 eV and 25%, with differences under 50% off and 85% right in sign). Trends between faces are barely tested. No measured case had a halogen, a precursor or a large ligand, or was on Mo or a compound.", "In all 26 whole reactions that were checked against tabulated enthalpies (of metal halides, carbonyls and RuO₄), all four methods put the way from the gaseous precursor to the film too far uphill, by a mean 1.6 to 1.9 eV a molecule (47% to 57% of the mean size). Their spread doesn't show this error, and how it's shared among the steps is unknown.", "That check is of clean faces. Among spectators only two values were checked, water's binding among O on Ru and CO's barrier to burning among O on Rh (with 0.44 of a layer, against the measured 0.5), and the mean absolute error was 0.18 eV (20% of the mean size) in rev-vdW-DF2, 0.33 (37%) in r²SCAN+rVV10, 0.18 (21%) in optB88-vdW and 0.27 (30%) in RPBE. These are too few for a pass.", "A lower arrangement may exist. A fragment that is no step's reactant has seldom had such a start.", "Of 161 random states and tops on covered faces, a search twice as long from another seed found one lower by over 0.1 eV for 29 (18%), by 1.12 eV at most, and only a higher one for 25. It found one for 1 of the 2 that had none.", "In 14 random cases with no spin in the narrower cells, VASP's r²SCAN+rVV10 gave the saddles' heights over their two ends within 0.008 eV of this program's on average (1.0% of their mean size), and 0.04 eV at worst."], "search": "The learned potential PET-MAD relaxed 112 starts, and then 64 changes to the lowest. Another learned potential relaxed the lowest again, with more starts. DFT relaxed 5 of the proposed structures.", "reaction": "Ni(solid) + 3 CH4(g) → Ni(CH2CHCH2)* + 3.5 H2(g)", "its_energy_eV": {"covered": {"rev-vdW-DF2": 1.6, "r²SCAN+rVV10": 1.91, "optB88-vdW": 1.57, "RPBE": 2.2, "range": "0.63 eV, 35% of their mean size (0.34 eV without RPBE)", "signs": "agree"}, "clean": {"rev-vdW-DF2": 3.0, "r²SCAN+rVV10": 3.36, "optB88-vdW": 2.93, "RPBE": 3.72}}, "rise_from_the_clean_face_eV": {"rev-vdW-DF2": -1.4, "r²SCAN+rVV10": -1.45, "optB88-vdW": -1.37, "RPBE": -1.52, "range": "0.15 eV, 10% of their mean size (0.08 eV without RPBE)", "signs": "agree"}, "in_rev-vdW-DF2": {"bonded": "Ni to 7 Al; C to 1 Al", "bonded_on_the_clean_face": "Ni to 2 Al and 2 Ni", "bonds_to_the_slab_Å": {"Ni1–Al(l)": [2.49, 2.5, 2.54, 2.56, 2.75, 2.87], "Ni1–Al(s)": [2.93], "C7–Al(l)": [2.04]}, "own_bonds_Å": {"Ni1–C2": 2.23, "C2–H3": 1.09, "C2–H4": 1.09, "C2–C5": 1.39, "C5–H6": 1.1, "C5–C7": 1.45, "C7–H8": 1.1, "C7–H9": 1.1}, "bader_charge_e": -1.52, "bader_charges_e": {"Ni1": -0.87, "C2": -0.13, "H3": 0.02, "H4": 0.02, "C5": -0.06, "H6": 0.03, "C7": -0.56, "H8": 0.02, "H9": 0.02}, "work_function_eV": {"the_layer_alone": 4.4, "with_it": 4.09}, "structure_Å": "Ni1 0.00 0.00 2.62; C2 -0.13 0.34 4.82; H3 0.80 0.89 4.95; H4 -1.04 0.91 4.98; C5 -0.12 -1.02 5.06; H6 0.85 -1.52 5.08; C7 -1.29 -1.87 5.23; H8 -1.10 -2.80 5.78; H9 -2.18 -1.35 5.61; Al(s) 0.78 1.09 0.02; Al(l) -1.62 -2.28 3.26; Al(l) 0.73 -2.35 1.94; Al(l) -1.03 2.18 1.99; Al(l) 1.60 2.23 2.42; Al(l) -2.45 -0.10 1.95; Al(l) 2.41 -0.27 2.00"}, "notes": ["Ni(CH2CHCH2)* is bound differently on the clean face (Ni to 2 Al and 2 Ni), so the two faces' values are of unlike states."], "run_times": ["a search for a fragment's layers with the learned potential PET-MAD (84 atoms): 852 s on 16 vCPUs (AMD EPYC).", "anneals by molecular dynamics, and relaxations with a learned potential, and not DFT (76 atoms): 113 s on one shared H100.", "relaxations with a learned potential, and not DFT, 2 runs (76 to 85 atoms): 1 to 24 s each on one shared H100.", "rev-vdW-DF2 relaxation of a slab in our DFT code, 10 runs (76 to 85 atoms): 21 to 428 s each on 16 vCPUs (AMD EPYC, Intel Xeon).", "rev-vdW-DF2 single point on a slab in our DFT code, with a search for lower electronic states, 4 runs (76 to 85 atoms): 26 to 476 s each on 16 vCPUs (AMD EPYC, Intel Xeon).", "a search for a fragment's poses with the learned potential PET-MAD (85 atoms): 604 s on 16 vCPUs (AMD EPYC).", "r²SCAN+rVV10 single point on a slab in our DFT code, with a search for lower electronic states, 2 runs (76 to 85 atoms): 98 to 126 s each on 16 vCPUs (AMD EPYC).", "optB88-vdW single point on a slab in our DFT code, with a search for lower electronic states, 2 runs (76 to 85 atoms): 41 to 43 s each on 16 vCPUs (AMD EPYC, Intel Xeon).", "RPBE single point on a slab in our DFT code, with a search for lower electronic states, 2 runs (76 to 85 atoms): 22 to 23 s each on 16 vCPUs (AMD EPYC).", "rev-vdW-DF2 force constants of an adsorbate by finite differences in our DFT code, 2 runs (85 atoms): 346 to 880 s each on 16 vCPUs (AMD EPYC, Intel Xeon)."]}